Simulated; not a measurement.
{"formula": "NaDySe2", "space_group": "R-3m", "property": "point defect", "of": {"defect": "Br on Se's site"}, "method": {"name": "HSE06 supercell at one k-point, with the atoms held where r²SCAN+rVV10 left them after a search in PBEsol, and corrected for its size", "program": "VASP 6.6.1, with our DFT code for the band gap and the permittivities, and pydefect 0.10.1 for the correction"}, "notes": ["Charges from +1 to −1 were calculated, in a supercell of 48 atoms whose images lie 11.0 Å apart. There, at one mean-value k-point, away from Γ, VASP relaxed ten defect structures with PBEsol, and then, with r²SCAN+rVV10, the best at each charge that the defect held. A relaxation stops, often at its first step in the second functional, once it is predicted to gain under 4 meV more in the first or 8 meV in the second, and that gain is counted. One that runs out of steps may have up to 50 meV left. The size correction (after Kumagai and Oba) uses a static permittivity of 8.8 to 15.2 by axis.", "Only the nearest neighbours are listed, so longer bonds may be left out.", "The remaining notes are on the crystal's structure and ground state.", "Dy is calculated as trivalent, with its 4f electrons held in the core, so their moment and levels are left out. Its PAW file is pslibrary's, regenerated with an added f projector that was set by agreement with VASP.", "The gap in r²SCAN+rVV10 is usually too narrow, but the 4f levels that are left out, above all Pr's and Tb's, can really lie inside a wide gap, and make the real one narrower still."], "caution": "Some of these results are doubtful; see the notes after them.", "structure": {"cell": {"a": 4.103, "c": 20.584}, "sites": [["Na", "3a", 0, 0, 0], ["Dy", "3b", 0, 0, 0.5], ["Se", "6c", 0, 0, 0.2442]], "relaxed_in": "r²SCAN+rVV10", "starting_structure": "a calculated one from the Materials Project"}, "values": {"host_band_gap_eV": 2.62, "stable_charges": [1, 0], "transition_levels": [{"charges": "+1/0", "above_valence_band_eV": 2.58, "below_conduction_band_eV": 0.04, "kind": "shallow donor"}]}, "ground_state": {"method": "r²SCAN+rVV10", "program": "our DFT code", "energy_above_hull_meV_per_atom": 0, "magnetic_order_without_4f_moments": "none"}, "notes_on_the_results": {"notes": ["VASP then ran HSE06 on two of the defect's structures and on the perfect cell, with the atoms held. Those are the states that were stable in r²SCAN or might become so, and the hybrid hasn't tested any other charge. The valence-band top is the perfect cell's highest level, moved by r²SCAN's step from its k-point to the true top, and the gap of 2.6 eV is HSE06's by our DFT code. The 4f electrons of Dy are held in the core, so any band edge, level or trapping that they would bring is left out.", "As the Fermi level rises through the gap, the defect's charge goes from +1 to 0. (+1/0) is shallow: no deeper state of its electron was found, and a hydrogen-like model with a calculated band mass of 0.48 free-electron masses binds it by roughly 0.04 eV. No negative state was found to be stable in the gap.", "Counting from the valence-band top, the study from r²SCAN+rVV10's energies, in the same gap, has (+1/0) shallow, about 0.04 eV from the conduction-band bottom by a hydrogen-like model.", "At a charge of +1, it has 3 Dy at 3.03 Å and 3 Na at 3.08 Å, where Se had 3 Dy at 2.86 Å and 3 Na at 3.00 Å.", "In HSE06 some of the charge is in a band at a charge of 0, so that state is left out.", "At a charge of −1 the extra electrons spread widely from each of the search's usual starting structures that settled in PBEsol, whose conduction band lies too low. So four distorted starting structures were relaxed again at a k-point where that band lies 0.29 eV higher. None gave a settled structure with those electrons localised in the gap. A DX centre isn't ruled out.", "These further numbers aren't settled. A state at a charge of 0 isn't counted, since some of the charge is in a band. If it is counted, then by HSE06's own states, at +1 and 0, (+1/0) lies 0.02 eV inside the conduction band. The energy of so spread an electron depends on the cell. At its one k-point, the perfect crystal's lowest empty level lies 0.27 eV above the conduction-band bottom, and the electron gains up to 0.11 eV by exchange with itself.", "A shallow level's depth isn't the hybrid's own, since the model takes its mass and permittivity from the study in r²SCAN. HSE06 often makes so wide a gap too narrow, by a few tenths of an eV or, in the widest, by over 2 eV, so levels may lie further from one edge or both than is given, and one just inside the true gap may be missed."], "on_the_method": {"known_error": "Twenty donors' levels were 0.13 eV from measured ones on average, but the eight deeper than 0.1 eV were 0.3 off and the worst 1.2."}}, "run_times": {"this_property": ["Our DFT code, r²SCAN single point, 2 runs (4 atoms): 6 s (108 k-points) and 8 s (400 k-points) on 4 vCPUs (AMD EPYC).", "Our DFT code, r²SCAN single point with band energies, 3 runs (4 atoms): from 6 s (108 k-points, bands at 8 k-points) to 7 s (196 k-points, bands at 4 k-points) on 4 vCPUs (AMD EPYC), summing to 20 s.", "Our DFT code, HSE06 single point (4 atoms, 108 k-points): 13 s on 16 vCPUs (AMD EPYC).", "Our DFT code, r²SCAN DFPT Γ-point phonons, permittivity and Born charges with their ground state (4 atoms, 108 k-points, 864-point k-mesh for the field's response in a reduced basis, 1,176-point k-mesh for the sum of the electric susceptibility): 4.5 min on 4 vCPUs (AMD EPYC).", "pydefect, finite-size charge corrections, 10 runs: 2 to 3 s each on 4 vCPUs, summing to 27 s.", "Its runs, timed or not, include those on the perfect crystal, and the semilocal search for the defect's structures."]}}